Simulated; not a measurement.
{"formula": "Fe2Pd5Pt5", "space_group": "C2/m", "property": "magnetic ground state among collinear orders", "method": {"name": "r²SCAN", "program": "dft", "known_error": "On metals of V to Ni other than oxides and halides in our tests, it told rightly whether a magnet has a net moment or is an antiferromagnet in 82 of 96, made strong magnets' net moments 14% too large on average, and gave moments to 13 of 22 that have no magnetic order. Its competing phases and elements may have used any of our builds. Put on one zero, their energies agreed within 0.13 meV per atom in nine of ten, but about one magnetic run in fifty ended in another state."}, "notes": ["The moments are spins alone, and a site's is that within a sphere whose radius is about 0.4 of its atom's shortest bond.", "A label such as Pd1 counts that element's sites, in the structure's order.", "The values with spin–orbit coupling rest on a further run, with no atom moved and the spins started along c. All the others leave it out.", "Moments that are too large can reverse the polarisation's sign, as they do in iron.", "r²SCAN puts the magnetic metals Cr, Fe and Co too low in energy beside many of their compounds, so one that has been made can seem unstable, most of all where that element is among its competing phases.", "In our tests r²SCAN made most magnetic metals' net moments too large, a few by over half. A weak moment can be several times too large, and even a large one may not be real."], "caution": "Some of these results are doubtful; see the notes after them.", "structure": {"cell": {"a": 11.648, "b": 3.869, "c": 8.742, "beta": 116.27}, "sites": [["Fe", "4i", 0.0843, 0, 0.7544], ["Pd", "2a", 0, 0, 0], ["Pd", "4i", 0.1639, 0, 0.4998], ["Pd", "4i", 0.2555, 0, 0.253], ["Pt", "2d", 0, 0.5, 0.5], ["Pt", "4i", 0.3318, 0, 0.999], ["Pt", "4i", 0.4219, 0, 0.7491]], "relaxed_in": "r²SCAN", "starting_structure": "a calculated one from the Alexandria database"}, "values": {"magnetic_order": "ferromagnetic", "kind_of_order_is_decided_in_this_method": true, "net_moment_μB_per_formula_unit": 10.33, "magnetisation_T": 0.68, "site_moments_μB": {"Fe": 3.54, "Pd1": 0.36, "Pd2": 0.37, "Pd3": 0.27, "Pt1": 0.44, "Pt2": 0.37, "Pt3": 0.39}, "spin_polarisation_at_fermi_level_percent": -20, "with_spin_orbit": {"sizes_of_spin_moments_μB": {"Fe": 3.53, "Pd": 0.29, "Pt": 0.35}, "net_spin_moment_μB_per_formula_unit": 9.93}, "without_it_on_the_same_k_points": {"sizes_of_spin_moments_μB": {"Fe": 3.54, "Pd": 0.32, "Pt": 0.38}, "net_spin_moment_μB_per_formula_unit": 10.23}, "list_of_orders": [{"order": "parallel spins", "energy_meV_per_magnetic_atom": 0}, {"order": "spins opposed in none of the Fe–Fe pairs at 3.87 Å, all at 3.99 Å, none at 4.73 Å and none at 5.45 Å", "energy_meV_per_magnetic_atom": 52}, {"order": "spins opposed in none of the Fe–Fe pairs at 3.87 Å, none at 3.99 Å, all at 4.73 Å and all at 5.45 Å", "energy_meV_per_magnetic_atom": 70}, {"order": "spins opposed in none of the Fe–Fe pairs at 3.87 Å, none at 3.99 Å, none at 4.73 Å and all at 5.45 Å", "energy_meV_per_magnetic_atom": 73}, {"order": "spins opposed in all of the Fe–Fe pairs at 3.87 Å, none at 3.99 Å, half at 4.73 Å and all at 5.45 Å", "energy_meV_per_magnetic_atom": 116}]}, "ground_state": {"method": "r²SCAN", "program": "dft", "energy_above_hull_meV_per_atom": 6}, "notes_on_the_results": {"notes": ["By their coarse meshes of k-points, the list's energies can be several meV off.", "The polarisation is averaged over about 0.1 eV, and is negative since it favours the minority spin.", "This is the lowest state found from 14 collinear starts. The list's distances and energies, per Fe, are from rougher runs with fewer k-points, on the structure relaxed from parallel spins. With the two compared states relaxed and with the full k-points, the best other state lies 48 meV per Fe higher. The list leaves out further states, from +76 up."]}}